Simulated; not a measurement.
{"step": "Rh(EtCp)(cod)* + O* → Rh(cyclo[CH2CH2CHCHCH2CHCHCH])(EtCp)* + OH*", "covered_by": "O*, 14 in the cell, or 7.9 a nm²", "abbreviations": {"EtCp": "ethylcyclopentadienyl, C7H9", "cod": "1,5-cyclooctadiene, C8H12"}, "face": "Rh(211)", "about": "Part of a network of reactions for the thermal atomic layer deposition of Rh on itself. The slab was cut from the crystal at rev-vdW-DF2's lattice (a = 3.811 Å), and is 8.4 Å thick, with its lowest 50% of atoms held. It has (111) terraces three atoms wide, between (100) steps. In rev-vdW-DF2's tests of this slab with Cl, CO and an adatom, a finer k-mesh than the energies' moved an energy of adsorption by up to 0.02 eV (1.3%), a wider cell (where the site was the same) by 0.006 eV (0.4%), and more held layers by 0.03 eV (1.7%), where the percentages are of those energies' mean size. The clean slab has no moment in rev-vdW-DF2, but r²SCAN+rVV10 has a magnetic state that is 2 meV an atom lower, which isn't used.", "method": "Plane-wave PAW DFT in our DFT code. rev-vdW-DF2 made the structures and vibrations, from starts that learned potentials proposed, and r²SCAN+rVV10, optB88-vdW and RPBE are single points on those structures. optB88-vdW is close kin to rev-vdW-DF2, so their agreement shows little. RPBE has no dispersion, so it binds large fragments too weakly, to the slab and to each other. A star marks what is adsorbed. Energies are electronic, with no zero-point energy unless they say so. PET-MAD ran with D3 dispersion. The slab is Rh120, with its lowest 60 atoms held, in a cell of 1.78 nm² by 30 Å, with a dipole correction. Its k-mesh is 2×2 shifted for structures and 2×2 shifted for energies, which are extrapolated from a Gaussian smearing of 0.2 eV. Each energy had a search for lower electronic states. rev-vdW-DF2's also tested for a magnet, and the other methods have spin only where it found one. In a bond or a structure the slab's atoms are marked (s) and the layer's (l), and z is from the slab's highest atom under the layer alone. Atoms count as bonded within 1.22 times the sum of their covalent radii plus 0.1 Å, and hollows of different stacking aren't told apart. Wavenumbers are with the slab held still, so by the reduced mass the stretch of a bond to one of its atoms is too low, by up to about half where that atom is much the lighter. The layer is held still too, so the stretch of a heavy atom's bond to one of its light atoms can be several times too low. The layer's copies are spectators, and whatever the equation names is added to them. Every structure has that same count, which stay whole on the slab but are arranged anew, and its energy is taken against the layer alone, as its own search arranged it, which needn't be the lowest way. What is added can squeeze the spectators into the rest of a small cell, which can cost more than on a wide face at this coverage. Only a metal atom that is added, bare or in a complex, may bond to spectators, and not if one of its ligands is their like. Any other bond to one counts as another species, and so as another step. Whether such a layer would form, or last at a process's temperature, isn't tested here. Each reactant and product is at its lowest found, in a cell of its own with the whole layer. But Rh(EtCp)(cod)* was sought by landing the free molecule, so a lower form may lie behind a barrier. A path may pass through such a form, and the values still count from the given one.", "the_layer_alone_in_rev-vdW-DF2": {"copies_by_their_bonds": {"O to 3 Rh": 13, "O to 2 Rh": 1}}, "search": "The learned potential PET-MAD began 18 scans and 40 guesses with the bonds half made, tried tops in 64 further arrangements of the spectators, and refined the lowest. A further search put DFT's top on the clean face among the spectators. DFT tried only the lowest few paths, and a lower one may exist. Moves between sites, of the spectators too, are taken to be faster than the step.", "known_errors": ["Against 15 barriers of small molecules on Ru, Rh, Ir and NiAl, derived from measurements (three are those of functionals that match molecular beams, one of them RPBE), the mean absolute error was 0.41 eV (46% of the mean size) in rev-vdW-DF2, 0.50 (55%) in r²SCAN+rVV10, 0.35 (39%) in optB88-vdW and 0.16 (18%) in RPBE. On average rev-vdW-DF2 put the 7 from the gas 0.56 eV (77%) too low, the 5 splittings on the surface 0.29 eV (31%) too low and the 3 recombinations 0.28 eV (22%) too high. In rev-vdW-DF2, 29 differences between them of over 0.2 eV (0.87 on average) were 58% off, and 86% had the right sign. So rev-vdW-DF2 missed our pass mark (0.2 eV and 25%, with differences under 50% off and 85% right in sign). RPBE met it. Trends between faces are barely tested. No measured case had a halogen, a precursor or a large ligand, or was on Mo or a silicide.", "In all 26 whole reactions that were checked against tabulated enthalpies (of metal halides, carbonyls and RuO₄), all four methods put the way from the gaseous precursor to the film too far uphill, by a mean 1.6 to 1.9 eV a molecule (47% to 57% of the mean size). Their spread doesn't show this error, and how it's shared among the steps is unknown.", "That check is of clean faces. Among spectators only two values were checked, water's binding among O on Ru and CO's barrier to burning among O on Rh (with 0.44 of a layer, against the measured 0.5), and the mean absolute error was 0.18 eV (20% of the mean size) in rev-vdW-DF2, 0.33 (37%) in r²SCAN+rVV10, 0.18 (21%) in optB88-vdW and 0.27 (30%) in RPBE. These are too few for a pass.", "A lower arrangement may exist. A fragment that is no step's reactant has seldom had such a start.", "Of 161 random states and tops on covered faces, a search twice as long from another seed found one lower by over 0.1 eV for 29 (18%), by 1.12 eV at most, and only a higher one for 25. It found one for 1 of the 2 that had none.", "In 14 random cases with no spin in the narrower cells, VASP's r²SCAN+rVV10 gave the saddles' heights over their two ends within 0.008 eV of this program's on average (1.0% of their mean size), and 0.04 eV at worst."], "outcome": "The top is a saddle that was converged on DFT's forces, with a negative curvature along its mode. DFT relaxations from its two sides gave the structures before and after it. Those could stop at 0.05 eV/Å, so either may be a shelf and no true minimum.", "top_above_the_reactants_eV": {"covered": {"rev-vdW-DF2": 1.2, "r²SCAN+rVV10": 1.08, "optB88-vdW": 1.33, "RPBE": 2.57, "range": "1.49 eV, 96% of their mean size (0.25 eV without RPBE)"}, "clean": {"rev-vdW-DF2": 1.55, "r²SCAN+rVV10": 1.75, "optB88-vdW": 1.43, "RPBE": 0.84}}, "rise_of_the_top_from_the_clean_face_eV": {"rev-vdW-DF2": 2.22, "r²SCAN+rVV10": 2.17, "optB88-vdW": 2.06, "RPBE": 2.68, "range": "0.62 eV, 27% of their mean size (0.16 eV without RPBE)", "signs": "agree"}, "rates": {"about": "By transition-state theory, at kT/h over the highest in free energy of the top and the two sides, with no tunnelling, diffusion or count of equivalent paths. Where two fragments meet, a constant is per site, and is to be multiplied by both coverages. The adsorbate's atoms vibrate harmonically on a rigid slab, with imaginary modes and those under 50 cm⁻¹ raised to that, which understates the entropy of what is loosely bound. They leave out the layer's own vibrations and the entropy of its arrangements. The products apart have no energy here, so no rise to them is counted.", "°C": [200, 300, 400], "forward": {"rev-vdW-DF2_zero_point_change_to_the_top_eV": -0.17, "rev-vdW-DF2_prefactor_over_the_top_at_300_°C_per_s": "8.1e+11", "log10_rate_constant_per_s": {"rev-vdW-DF2": [0.8, 2.8, 4.2], "r²SCAN+rVV10": [2.1, 3.9, 5.1], "optB88-vdW": [-0.5, 1.7, 3.3], "RPBE": [-13.8, -9.3, -6.1], "range": [15.9, 13.2, 11.2], "range_without_RPBE": [2.6, 2.2, 1.8]}}}, "in_rev-vdW-DF2": {"apart": {"Rh(EtCp)(cod)*": "C to 1 Rh", "O*": "O to 3 Rh"}, "along_the_path": {"before": {"eV_against_the_top_on_the_structures_mesh": -0.89, "parting_C32–H33_Å": 1.09, "forming_H33–O38_Å": 2.21, "bonded": "Rh to 3 Rh; C to 1 Rh (×4); O to 2 Rh"}, "top": {"eV_against_the_top_on_the_structures_mesh": 0.0, "parting_C32–H33_Å": 1.33, "forming_H33–O38_Å": 1.28, "bonded": "Rh to 3 Rh; C to 1 Rh (×4); O to 2 Rh"}, "after": {"eV_against_the_top_on_the_structures_mesh": -0.86, "parting_C32–H33_Å": 2.35, "forming_H33–O38_Å": 0.99, "bonded": "Rh to 3 Rh; C to 1 Rh (×4); O to 2 Rh"}}, "at_the_top": {"bonds_to_the_slab_Å": {"Rh1–Rh(s)": [2.7, 2.73, 2.98], "C9–Rh(s)": [2.2], "C10–Rh(s)": [2.2], "C12–Rh(s)": [2.16], "C14–Rh(s)": [2.31], "O38–Rh(s)": [1.95, 2.01]}, "own_bonds_Å": {"C2–C6": 1.54, "C6–C9": 1.5, "C9–C10": 1.43, "C10–C12": 1.48, "C12–C14": 1.44, "Rh1–C16": 2.12, "C9–C16": 1.49, "C14–C16": 1.46, "Rh1–C18": 2.22, "Rh1–C20": 2.17, "C18–C20": 1.4, "C20–C22": 1.51, "C22–C25": 1.54, "Rh1–C28": 2.16, "C25–C28": 1.55, "C28–C30": 1.43, "C30–C32": 1.41, "C32–H33": 1.33, "C18–C35": 1.52, "C32–C35": 1.52}, "bader_charge_e": 0.06, "bader_charges_e": {"Rh1": 0.36, "C2": 0.03, "C6": 0.07, "C9": -0.06, "C10": -0.1, "C12": -0.09, "C14": -0.1, "C16": -0.05, "C18": -0.1, "C20": -0.07, "C22": 0.05, "C25": 0.04, "C28": -0.07, "C30": -0.02, "C32": -0.12, "C35": 0.04, "O38": -0.79}, "work_function_eV": {"the_layer_alone": 5.82, "with_it": 4.58}, "wavenumbers_cm-1": "1450i 51 65 75 79 89 102 113 125 134 149 170 191 218 220 224 237 256 276 311 317 353 356 370 382 399 412 455 472 492 560 575 595 601 662 693 706 756 762 776 778 792 807 821 829 842 847 876 882 901 927 945 952 958 960 984 991 995 1017 1024 1030 1037 1057 1073 1151 1155 1160 1170 1187 1191 1220 1238 1246 1273 1281 1289 1292 1306 1310 1317 1341 1343 1357 1359 1378 1395 1424 1426 1440 1445 1453 1456 1468 1480 2911 2917 2925 2942 2943 2946 2952 2968 2975 2988 3007 3020 3021 3040 3046 3054 3056 3062 3096 3114", "to_the_nearest_spectators_Å": ["H19–O(l) 2.06", "H21–O(l) 2.24", "H31–O(l) 2.34"], "structure_Å": "Rh1 0.00 0.00 1.63; C2 2.78 3.42 4.13; H3 2.65 4.37 4.67; H4 2.53 2.60 4.83; H5 3.84 3.32 3.86; C6 1.89 3.39 2.88; H7 2.15 4.24 2.23; H8 0.83 3.52 3.16; C9 2.07 2.11 2.12; C10 3.15 1.89 1.20; H11 3.90 2.65 0.98; C12 3.43 0.44 1.13; H13 4.43 0.05 0.91; C14 2.52 -0.22 2.02; H15 2.69 -1.21 2.42; C16 1.67 0.78 2.66; H17 1.48 0.71 3.73; C18 -2.08 0.45 2.24; H19 -2.53 0.84 1.32; C20 -1.19 1.29 2.91; H21 -1.03 2.30 2.51; C22 -0.86 1.07 4.37; H23 -0.05 1.74 4.67; H24 -1.73 1.37 4.98; C25 -0.49 -0.40 4.65; H26 0.35 -0.44 5.36; H27 -1.32 -0.92 5.15; C28 -0.08 -1.23 3.41; H29 0.94 -1.64 3.49; C30 -0.99 -2.19 2.88; H31 -0.58 -3.16 2.56; C32 -2.39 -2.02 2.85; H33 -3.01 -2.53 1.79; H34 -2.94 -2.80 3.41; C35 -2.93 -0.60 2.95; H36 -3.94 -0.58 2.51; H37 -3.07 -0.29 4.00; O38 -4.10 -2.89 1.22; Rh(s) -0.62 0.51 -0.99; Rh(s) 1.94 -0.34 -0.21; Rh(s) 1.29 2.18 0.06; Rh(s) -4.73 -1.75 -0.23; Rh(s) -4.30 -4.44 -0.04; O(l) -3.84 1.98 0.22; O(l) -0.19 3.34 0.71; O(l) 0.52 -3.49 0.52"}}, "notes": ["Rh(EtCp)(cod)* is bound differently on the clean face (Rh to 5 Rh; C to 1 Rh (×5)), so the two faces' values are of unlike states.", "Some of the clean face's values are from a cell of another width."], "doubts": ["Some of these results are doubtful; see the notes after them."], "notes_on_the_results": {"doubts": ["Rh(EtCp)(cod)* on the clean face has a ring that lies on the slab, and holds its Rh by only one carbon, so it's well on the way to splitting.", "In rev-vdW-DF2 1 of 5 starts of Rh(EtCp)(cod)* on the clean face didn't stay as they were. The lowest of those became Rh(cod)* + (EtCp)*, 1.08 eV below the given state, which may be short-lived."]}, "run_times": ["a search for a fragment's layers with the learned potential PET-MAD (160 atoms): 5,590 s on 16 vCPUs (Intel Xeon).", "anneals by molecular dynamics, and relaxations with a learned potential, and not DFT (134 atoms): 45 s on one shared H100.", "relaxations with a learned potential, and not DFT (134 atoms): 1 s on one shared H100.", "rev-vdW-DF2 relaxation of a slab in our DFT code, 5 runs (134 atoms): 206 to 1,100 s each on 16 vCPUs (AMD EPYC, Intel Xeon).", "rev-vdW-DF2 single point on a slab in our DFT code, with a search for lower electronic states, 4 runs (134 to 172 atoms): 123 to 1,072 s each on 16 vCPUs (AMD EPYC, Intel Xeon).", "a search for a fragment's poses with the learned potential PET-MAD (157 atoms): 3,440 s on 16 vCPUs (AMD EPYC).", "a search for a step's saddles with the learned potential PET-MAD, 3 runs (158 to 172 atoms): 1,725 to 3,797 s each on 16 vCPUs (Intel Xeon).", "a search for a fragment's poses among spectators with the learned potential PET-MAD (171 atoms): 2,919 s on 16 vCPUs (AMD EPYC).", "rev-vdW-DF2 search for a saddle and its ends in our DFT code, with the learned potential PET-MAD choosing the steps, 3 runs (172 atoms): 2,028 to 12,716 s each on 16 vCPUs (AMD EPYC, Intel Xeon).", "r²SCAN+rVV10 single point on a slab in our DFT code, with a search for lower electronic states, 2 runs (134 to 172 atoms): 679 to 852 s each on 16 vCPUs (Intel Xeon).", "optB88-vdW single point on a slab in our DFT code, with a search for lower electronic states, 2 runs (134 to 172 atoms): 176 to 192 s each on 16 vCPUs (AMD EPYC, Intel Xeon).", "RPBE single point on a slab in our DFT code, with a search for lower electronic states, 2 runs (134 to 172 atoms): 86 to 120 s each on 16 vCPUs (AMD EPYC).", "rev-vdW-DF2 force constants of an adsorbate by finite differences in our DFT code, 7 runs (172 atoms): 1,691 to 3,811 s each on 16 vCPUs (AMD EPYC, Intel Xeon)."]}